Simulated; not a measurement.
{"formula": "ZrV2", "space_group": "Fd-3m", "property": "sound speeds, the Debye temperature, and rough estimates of the thermal conductivity", "method": {"name": "Christoffel's equation for sound, starting from the crystal as relaxed in PBE", "program": "dft", "run_in": "PBE", "by_quantity": ["Debye temperature, longitudinal speed of sound, transverse speed of sound: PBE, from the elastic constants"], "in_general": "The elastic constants, from strained cells in the ground state's own method, give the speeds and the Debye temperature. Cahill's model gives the conductivity of a glass, and Slack's formula a rough one for the crystal, with no scattering calculated and the anharmonicity guessed from Poisson's ratio. In our test on 51 measured crystals, with r²SCAN's elastic constants, Slack's was typically off by a factor of 2.6, either way. The ground state's own program gives the stresses. Our own scripts fit the elastic constants to them, and apply the published formulas."}, "values": {"longitudinal_sound_speed_of_a_polycrystal_in_km/s": 4.83, "shear_sound_speed_of_a_polycrystal_in_km/s": 1.12, "Debye_mean_of_the_sound_speeds_in_km/s": 1.28, "highest_sound_speed_in_any_direction_in_km/s": 4.92, "lowest_sound_speed_in_any_direction_in_km/s": 0.98, "acoustic_impedance_of_a_polycrystal_in_MRayl": 31.2, "Debye_temperature_from_the_elastic_constants_in_K": 149, "least_lattice_thermal_conductivity_at_300_K_by_Cahill's_model_in_W/(m_K)": 0.55, "lattice_thermal_conductivity_at_300_K_by_Slack's_formula_in_W/(m_K)": null}, "structure": {"origin_choice": 2, "cell": {"a": 7.352}, "sites": [["Zr", "8a", 0.125, 0.125, 0.125], ["V", "16d", 0.5, 0.5, 0.5]], "relaxed_in": "PBE", "starting_structure": "a measured one from the Crystallography Open Database"}, "notes_on_the_results": {"notes": ["Sound, from the elastic constants by the DFT code's PBE: in a polycrystal 4.83 km/s lengthwise and 1.12 in shear, from a bulk modulus of 140 GPa, a shear modulus of 8.2 GPa and a density of 6.45 g/cm³. Its acoustic impedance is 31.2 MRayl.", "The three waves' speeds in km/s are 4.92, 0.98 and 0.98 along a. Over all directions they range from 0.98 to 4.92.", "Debye temperature: 149 K, from a mean speed of 1.28 km/s, which is over the single crystal's directions and weights the slowest waves most.", "Cahill's model gives 0.55 W/(m K) at 300 K for the conductivity that its lattice would have as a glass, which is roughly the least that it could have.", "In PBE it is a metal, whose electrons carry and scatter heat, so Slack's estimate is left out."]}, "run_times": {"this_calculation": ["PBE relaxation in a fixed cell for the elastic constants, 2 runs (6 atoms, 13×13×13 k-mesh, 3 steps): 12 to 13 s each on 16 vCPUs (AMD EPYC)."]}}